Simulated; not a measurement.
{"formula": "RbNa2AsS4", "space_group": "I-42m", "property": "Bader charges", "method": {"name": "r²SCAN+rVV10, with Bader's analysis of the density", "program": "our DFT code", "known_error": "In our tests on over 100 crystals, our DFT code's and VASP's mean charges of an element differed by 0.01 e in the median, and by about 0.3 e at most, in perchlorates, where our DFT code's match a calculation with all the electrons."}, "notes": ["A Bader charge is not an oxidation state: in a salt it's usually smaller, and in an alloy it also counts how the atoms share the space.", "Our own script averages the atoms' charges, and gives any maximum of the density on a bond between two like atoms of a non-metal or metalloid to those atoms.", "The remaining notes are on the crystal's structure and ground state.", "The gap in r²SCAN+rVV10 is typically 20 to 30% too narrow, by our tests."], "structure": {"cell": {"a": 7.117, "c": 8.303}, "sites": [["Rb", "2a", 0, 0, 0], ["Na", "4d", 0, 0.5, 0.25], ["As", "2b", 0, 0, 0.5], ["S", "8i", 0.1794, 0.1794, 0.3544]], "relaxed_in": "r²SCAN+rVV10", "starting_structure": "a calculated one from the Alexandria database"}, "values": {"mean_charges_e": {"Rb": 0.82, "Na": 0.86, "As": 1.24, "S": -0.94}, "mean_basin_volumes_Å3": {"Rb": 27.6, "Na": 10.6, "As": 14.2, "S": 36.8}}, "ground_state": {"method": "r²SCAN+rVV10", "program": "our DFT code", "energy_above_hull_meV_per_atom": 8, "magnetic_order": "none"}, "run_times": {"this_property": ["Our DFT code, r²SCAN+rVV10 single point with Bader charges (8 atoms, 192 k-points): 24 s on 4 vCPUs (Intel Xeon)."]}}